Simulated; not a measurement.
{"material": "Pb(111) on Mo-ended MoC(0001) (tungsten carbide structure)", "family": "metal films on conducting carbides and nitrides", "design": {"metal": "Pb(111)", "substrate": "MoC(0001):Mo"}, "interface": "Pb(111) on Mo-ended MoC(0001) (tungsten carbide structure)", "metal_structure": "fcc", "model": "A clean film on a clean face, at 0 K. It is strained to a common cell with at least six of its atoms to a layer, and never to a smaller one or a multiple of that, even where the two lattices match, so it usually meets the face at many different sites. The work of adhesion is the work to part them, or twice the metal's surface energy if that is less. The contact angle follows from it by the Young–Dupré equation.", "method": "r²SCAN+rVV10 with PAW at 450 eV, in the DFT code. The learned potential PET-MAD searched for the face's reconstruction and the film's placing, and DFT relaxed the lowest that it found, with the ceramic's lower half held and the film's outer layers rigid. There is no dipole correction. Each material's crystal and surface energy, and an insulator's band edges, were calculated once beforehand, and aren't among this design's timed runs.", "check_against_measurements": {"summary": "The work of adhesion was compared with published wetting, mostly read at second hand (Samsonov 1980, Xiao 1996, Nicholas 1998, Frage 2002, and others). Nearly all is of liquid drops, whose works were divided by 0.78, the median ratio of the liquids' measured tensions to the calculated surface energies. Only six pairs on these crystals were scored, too few for a verdict. Changes between Ag, Cu, Co and Ni on TiN were 0.89 J/m² off, against 1.68 for predicting none. The one change of substrate was 2.7 J/m² off, against a single doubtful angle for Co on ZrN, so the least change is supported only for a change of metal. On TiN and TiC, Ag, Cu, Co and Sn came out 0.5 to 1.2 J/m² too high. Pairs that reacted in the laboratory or were disputed were left out, though some are allowed here, such as Co on TiC. The angle was not scored, and the height is unchecked. Those six are all on the rock salt structure. Two that were found later, Cu on Mo₂C and Ag on Ti₂SnC, were missed by 0.1 and 0.2 J/m². The second was calculated to wet fully, so its value is just twice silver's surface energy. The other structures are unchecked, as are films of Sb, Bi and compounds.", "properties": {"work of adhesion": {"bar": "missed, with an error in a change of 1.30 J/m² where at most 0.45 was allowed, on 4 independent changes where 8 were needed", "least_change_taken_as_resolved": "1.5 J/m²"}}}, "warnings": ["This face's ending names its highest atoms, or an ionic crystal's highest cation, which needn't make up its whole outer plane."], "work_of_adhesion_J_per_m2": 0.93, "work_to_part_J_per_m2": 2.39, "work_to_part_before_sides_relax_J_per_m2": 2.83, "work_to_part_by_PET_MAD_J_per_m2": 2.4, "given_back_as_sides_relax_J_per_m2": {"film": 0.41, "ceramic": 0.03}, "contact_angle_degrees": 0, "metal_surface_energy_J_per_m2": 0.47, "ceramic_surface_energy_mean_of_both_faces_J_per_m2": 5.04, "first_layer_above_highest_ceramic_atom_angstrom": 2.44, "first_layer_to_nearest_ceramic_atom": {"Pb–Mo": {"least_angstrom": 2.77, "mean_angstrom": 2.87, "film_atoms": 9, "film_atoms_near_the_least": 9, "near_means_within_angstrom": 0.35}, "Pb–C": {"least_angstrom": 3.82, "mean_angstrom": 3.92, "film_atoms": 9, "film_atoms_near_the_least": 9, "near_means_within_angstrom": 0.35}}, "in_the_top_angstrom_of_a_cell_of_the_bare_face": "1 Mo", "area_angstrom2": 95.1, "film_principal_strains": [-0.003, -0.003], "angle_as_laid_between_film_shortest_in_plane_bond_and_face_shortest_repeat_degrees": 13.9, "k_mesh": [3, 3, 1], "crystals": ["MoC is indexed in P-6m2, with a = 2.906 Å, c = 2.815 Å, as DFT relaxed it. It started from the Materials Project's entry mp-2305, which PET-MAD relaxed first."], "structure_relaxed_by_PET_MAD": {"cell_angstrom": [[-10.171, 2.517, 0.0], [-7.265, -7.55, 0.0], [0.0, 0.0, 29.253]], "elements": ["Mo", "Mo", "Mo", "Mo", "Mo", "Mo", "Mo", "Mo", "Mo", "Mo", "Mo", "Mo", "Mo", "C", "C", "C", "C", "C", "C", "C", "C", "C", "C", "C", "C", "C", "Mo", "Mo", "Mo", "Mo", "Mo", "Mo", "Mo", "Mo", "Mo", "Mo", "Mo", "Mo", "Mo", "C", "C", "C", "C", "C", "C", "C", "C", "C", "C", "C", "C", "C", "Mo", "Mo", "Mo", "Mo", "Mo", "Mo", "Mo", "Mo", "Mo", "Mo", "Mo", "Mo", "Mo", "C", "C", "C", "C", "C", "C", "C", "C", "C", "C", "C", "C", "C", "Pb", "Pb", "Pb", "Pb", "Pb", "Pb", "Pb", "Pb", "Pb", "Pb", "Pb", "Pb", "Pb", "Pb", "Pb", "Pb", "Pb", "Pb", "Pb", "Pb", "Pb", "Pb", "Pb", "Pb", "Pb", "Pb", "Pb", "Pb", "Pb", "Pb", "Pb", "Pb", "Pb", "Pb", "Pb", "Pb"], "positions_angstrom": [[-14.519, -5.012, 12.197], [-13.071, -2.516, 12.241], [-11.608, 0.002, 12.191], [-11.62, -5.039, 12.19], [-10.184, -2.525, 12.197], [-8.721, 0.03, 12.249], [-8.763, -5.056, 12.17], [-7.278, -2.545, 12.251], [-5.771, -0.006, 12.248], [-5.812, -5.032, 12.191], [-4.337, -2.534, 12.197], [-2.861, -0.039, 12.163], [-10.154, 2.568, 12.168], [-7.249, 0.828, 10.883], [-13.074, -4.194, 10.862], [-11.619, -1.679, 10.863], [-4.35, 0.814, 10.861], [-10.194, -4.189, 10.842], [-8.71, -1.664, 10.884], [-8.714, -6.712, 10.83], [-7.284, -4.187, 10.864], [-5.823, -1.684, 10.884], [-15.961, -4.176, 10.84], [-4.355, -4.196, 10.862], [-2.893, -1.708, 10.839], [-10.147, 0.854, 10.862], [-14.525, -5.033, 9.42], [-13.075, -2.516, 9.425], [-11.616, -0.004, 9.415], [-11.629, -5.037, 9.416], [-10.172, -2.513, 9.42], [-8.71, 0.002, 9.434], [-8.722, -5.029, 9.411], [-7.269, -2.512, 9.435], [-5.812, -0.006, 9.434], [-5.812, -5.026, 9.416], [-4.36, -2.52, 9.42], [-2.906, -0.006, 9.408], [0.007, 0.003, 9.41], [-7.265, 0.839, 8.069], [-13.077, -4.194, 8.069], [-11.624, -1.678, 8.069], [-4.359, 0.839, 8.069], [-10.171, -4.194, 8.069], [-8.718, -1.678, 8.069], [-8.718, -6.711, 8.069], [-7.265, -4.194, 8.069], [-5.812, -1.678, 8.069], [-15.983, -4.194, 8.069], [-4.359, -4.194, 8.069], [-2.906, -1.678, 8.069], [-10.171, 0.839, 8.069], [-14.53, -5.032, 6.581], [-13.077, -2.516, 6.581], [-11.624, 0.001, 6.581], [-11.624, -5.032, 6.581], [-10.171, -2.516, 6.581], [-8.718, 0.001, 6.581], [-8.718, -5.032, 6.581], [-7.265, -2.516, 6.581], [-5.812, 0.001, 6.581], [-5.812, -5.032, 6.581], [-4.359, -2.516, 6.581], [-2.906, 0.001, 6.581], [-7.265, -7.549, 6.581], [-7.264, 0.84, 5.5], [-13.076, -4.193, 5.5], [-11.623, -1.677, 5.5], [-4.358, 0.84, 5.5], [-10.17, -4.193, 5.5], [-8.717, -1.677, 5.5], [-8.717, -6.71, 5.5], [-7.264, -4.193, 5.5], [-5.811, -1.677, 5.5], [-15.982, -4.193, 5.5], [-4.358, -4.193, 5.5], [-2.905, -1.677, 5.5], [-10.17, 0.84, 5.5], [-20.236, -8.127, 14.689], [-17.76, -6.172, 14.66], [-22.037, -10.937, 14.693], [-16.235, -9.196, 14.698], [-14.331, -6.501, 14.696], [-18.731, -11.095, 14.692], [-23.143, -6.949, 14.702], [-21.07, -4.126, 14.646], [-24.979, -9.823, 14.654], [-23.162, -7.209, 17.895], [-20.757, -4.672, 17.77], [-25.534, -9.771, 17.806], [-19.814, -8.077, 17.867], [-17.384, -5.586, 17.794], [-22.159, -10.622, 17.883], [-26.536, -6.41, 17.887], [-24.141, -3.88, 17.882], [-28.952, -8.871, 17.891], [-25.006, -7.744, 20.892], [-22.585, -5.227, 20.892], [-20.163, -2.71, 20.892], [-21.616, -8.582, 20.892], [-19.194, -6.066, 20.892], [-16.773, -3.549, 20.892], [-18.226, -9.421, 20.892], [-15.804, -6.905, 20.892], [-13.383, -4.388, 20.892], [-21.132, -6.625, 23.753], [-18.71, -4.108, 23.753], [-23.553, -9.142, 23.753], [-17.742, -7.464, 23.753], [-15.32, -4.947, 23.753], [-20.163, -9.98, 23.753], [-24.522, -5.786, 23.753], [-22.1, -3.27, 23.753], [-26.944, -8.303, 23.753]]}, "structure_relaxed_by_DFT": {"cell_angstrom": [[-10.171, 2.517, 0.0], [-7.265, -7.55, 0.0], [0.0, 0.0, 29.253]], "elements": ["Mo", "Mo", "Mo", "Mo", "Mo", "Mo", "Mo", "Mo", "Mo", "Mo", "Mo", "Mo", "Mo", "C", "C", "C", "C", "C", "C", "C", "C", "C", "C", "C", "C", "C", "Mo", "Mo", "Mo", "Mo", "Mo", "Mo", "Mo", "Mo", "Mo", "Mo", "Mo", "Mo", "Mo", "C", "C", "C", "C", "C", "C", "C", "C", "C", "C", "C", "C", "C", "Mo", "Mo", "Mo", "Mo", "Mo", "Mo", "Mo", "Mo", "Mo", "Mo", "Mo", "Mo", "Mo", "C", "C", "C", "C", "C", "C", "C", "C", "C", "C", "C", "C", "C", "Pb", "Pb", "Pb", "Pb", "Pb", "Pb", "Pb", "Pb", "Pb", "Pb", "Pb", "Pb", "Pb", "Pb", "Pb", "Pb", "Pb", "Pb", "Pb", "Pb", "Pb", "Pb", "Pb", "Pb", "Pb", "Pb", "Pb", "Pb", "Pb", "Pb", "Pb", "Pb", "Pb", "Pb", "Pb", "Pb"], "positions_angstrom": [[-14.536, -5.003, 12.222], [-13.076, -2.515, 12.27], [-11.616, 0.0, 12.224], [-11.627, -5.036, 12.225], [-10.19, -2.534, 12.221], [-8.718, 0.024, 12.261], [-8.783, -5.057, 12.201], [-7.281, -2.528, 12.262], [-5.789, -0.008, 12.261], [-5.812, -5.027, 12.224], [-4.331, -2.524, 12.222], [-2.851, -0.044, 12.2], [-10.159, 2.586, 12.2], [-7.25, 0.838, 10.914], [-13.074, -4.19, 10.899], [-11.626, -1.677, 10.898], [-4.343, 0.819, 10.905], [-10.196, -4.191, 10.872], [-8.721, -1.664, 10.914], [-8.717, -6.71, 10.865], [-7.29, -4.194, 10.905], [-5.82, -1.687, 10.913], [-15.968, -4.172, 10.872], [-4.356, -4.196, 10.898], [-2.894, -1.7, 10.872], [-10.157, 0.863, 10.905], [-14.524, -5.031, 9.431], [-13.076, -2.516, 9.438], [-11.616, -0.001, 9.431], [-11.628, -5.037, 9.431], [-10.174, -2.512, 9.431], [-8.712, 0.005, 9.446], [-8.723, -5.029, 9.424], [-7.27, -2.514, 9.446], [-5.81, -0.004, 9.445], [-5.813, -5.025, 9.431], [-4.36, -2.52, 9.431], [-2.905, -0.005, 9.424], [0.006, 0.004, 9.424], [-7.265, 0.839, 8.069], [-13.077, -4.194, 8.069], [-11.624, -1.678, 8.069], [-4.359, 0.839, 8.069], [-10.171, -4.194, 8.069], [-8.718, -1.678, 8.069], [-8.718, -6.711, 8.069], [-7.265, -4.194, 8.069], [-5.812, -1.678, 8.069], [-15.983, -4.194, 8.069], [-4.359, -4.194, 8.069], [-2.906, -1.678, 8.069], [-10.171, 0.839, 8.069], [-14.53, -5.032, 6.581], [-13.077, -2.516, 6.581], [-11.624, 0.001, 6.581], [-11.624, -5.032, 6.581], [-10.171, -2.516, 6.581], [-8.718, 0.001, 6.581], [-8.718, -5.032, 6.581], [-7.265, -2.516, 6.581], [-5.812, 0.001, 6.581], [-5.812, -5.032, 6.581], [-4.359, -2.516, 6.581], [-2.906, 0.001, 6.581], [-7.265, -7.549, 6.581], [-7.264, 0.84, 5.5], [-13.076, -4.193, 5.5], [-11.623, -1.677, 5.5], [-4.358, 0.84, 5.5], [-10.17, -4.193, 5.5], [-8.717, -1.677, 5.5], [-8.717, -6.71, 5.5], [-7.264, -4.193, 5.5], [-5.811, -1.677, 5.5], [-15.982, -4.193, 5.5], [-4.358, -4.193, 5.5], [-2.905, -1.677, 5.5], [-10.17, 0.84, 5.5], [-20.239, -8.159, 14.72], [-17.792, -6.138, 14.691], [-22.044, -10.926, 14.725], [-16.265, -9.174, 14.72], [-14.321, -6.49, 14.72], [-18.752, -11.102, 14.723], [-23.158, -6.983, 14.723], [-21.089, -4.152, 14.69], [-25.02, -9.843, 14.688], [-23.096, -7.152, 17.883], [-20.732, -4.568, 17.868], [-25.409, -9.747, 17.886], [-19.807, -8.047, 17.862], [-17.397, -5.62, 17.858], [-22.109, -10.636, 17.878], [-26.479, -6.41, 17.867], [-24.145, -3.867, 17.862], [-28.895, -8.821, 17.88], [-25.022, -7.752, 20.788], [-22.601, -5.236, 20.788], [-20.179, -2.719, 20.788], [-21.632, -8.591, 20.788], [-19.211, -6.075, 20.788], [-16.789, -3.558, 20.788], [-18.242, -9.43, 20.788], [-15.82, -6.914, 20.788], [-13.399, -4.397, 20.788], [-21.148, -6.634, 23.649], [-18.726, -4.117, 23.649], [-23.57, -9.15, 23.649], [-17.758, -7.473, 23.649], [-15.336, -4.956, 23.649], [-20.179, -9.989, 23.649], [-24.538, -5.795, 23.649], [-22.117, -3.278, 23.649], [-26.96, -8.312, 23.649]]}, "work_of_adhesion_is_capped": "The calculated work to part is larger than the metal's own work of cohesion, so the work of adhesion is the latter. The work to part is the interface's, and a margin of under about 0.1 J/m² doesn't settle which would break first.", "run_times": ["search of a film's placings with PET-MAD (114 atoms): 115 s on 16 vCPUs (AMD EPYC).", "r²SCAN+rVV10 relaxation of a slab, 6 runs (36 to 114 atoms): 51 to 956 s each on 16 vCPUs (AMD EPYC, Intel Xeon)."]}